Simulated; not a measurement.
{"formula": "MgTe", "space_group": "P6_3/mmc", "property": "effective masses", "method": {"name": "r²SCAN+rVV10 without spin–orbit coupling or phonons, as the bare bands' conductivity masses, averaged over each edge's carriers at 300 K", "program": "The DFT code and BoltzTraP2 26.3.1", "known_error": "In our tests against HSE06 with spin–orbit coupling, r²SCAN's mean masses were 8% off for the electrons of 12 semiconductors and 13% off for the holes of nine, which were mostly too light."}, "notes": ["A carrier's mass is the harmonic mean over directions.", "The distance to the next band is the least at one k-point, among the states within 0.1 eV of the edge.", "Spin–orbit coupling on its heavy atoms can change the masses markedly.", "The remaining notes are on the crystal's structure and ground state.", "A crystal with this formula and space group has been made, but this one began from another, predicted structure, and needn't have the same arrangement of atoms.", "The gap in r²SCAN+rVV10 is typically 20 to 30% too narrow, by our tests.", "With spin–orbit coupling a gap in r²SCAN+rVV10 is usually too narrow, so it needn't be nearer the real one than the gap without."], "caution": "Some of these results are doubtful; see the notes after them.", "structure": {"cell": {"a": 4.192, "c": 13.668}, "sites": [["Mg", "4f", "1/3", "2/3", 0.6247], ["Te", "2a", 0, 0, 0], ["Te", "2c", "1/3", "2/3", 0.25]], "relaxed_in": "r²SCAN+rVV10", "starting_structure": "a calculated one from the Open Quantum Materials Database"}, "values": {"electron_mass_mₑ": 0.26, "electron_masses_by_direction_mₑ": {"in the ab plane": 0.27, "along c": 0.24}, "electron_density_of_states_mass_mₑ": 0.54, "effective_density_of_conduction_states_at_300_K_per_cm3": 1e+19, "conduction_bottom_at": "M", "distance_to_the_next_conduction_band_eV": 0.58, "hole_mass_mₑ": 0.76, "hole_masses_by_direction_mₑ": {"in the ab plane": 1.6, "along c": 0.38}, "hole_density_of_states_mass_mₑ": 1.2, "effective_density_of_valence_states_at_300_K_per_cm3": 3.5e+19, "valence_top_at": "Γ", "distance_to_the_next_valence_band_eV": 0.0}, "ground_state": {"method": "r²SCAN+rVV10", "program": "dft", "energy_above_hull_meV_per_atom": 27, "magnetic_order": "none"}, "notes_on_the_results": {"notes": ["A check of the slopes at some points suggests that the interpolation makes the holes about 10% too heavy.", "The remaining notes are on the crystal's structure and ground state.", "The crystal lies 27 meV per atom above another structure of this formula, a measured one (COD 1538744) in space group P6_3mc."]}, "run_times": {"this_property": ["r²SCAN+rVV10 single point with band energies (8 atoms, 72 k-points, bands at 28 k-points): 12 s on 4 vCPUs (AMD EPYC).", "r²SCAN+rVV10 single point with band energies, 5 runs (8 atoms, 72 k-points): from 6 s (bands at 151 k-points) to 10 s (bands at 320 k-points) on 16 vCPUs (AMD EPYC), summing to 39 s.", "BoltzTraP2, band interpolation and Boltzmann transport (8 atoms, 8 bands, 495 irreducible k-points): 23 s on 4 vCPUs (AMD EPYC).", "Together these used 13 vCPU-minutes."]}}